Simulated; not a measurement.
{"material": "amorphous SiO₂/largely crystalline HfO₂ with an oxide layer of 75% Ta and 25% Gd", "family": "dipole layers between amorphous silica and largely crystalline hafnia", "design": {"dopant": "Gd", "codopant": "Ta", "share": 75}, "added_cations_1e14_per_cm2": {"Gd": 1.81, "Ta": 5.44}, "method": "Learned potentials made this structure. NEP89 quenched the two films, and PET-MAD relaxed them, and then, with every mass set to 25 u, melted the middle of the stack at 5000 K, held it at 3200 K for 4.5 ps, cooled it to 1400 K in 9 ps and then to 100 K, and relaxed it. r²SCAN in VASP at 420 eV (PAW, Γ point, dipole correction) then relaxed it for up to 12 steps, towards 0.12 eV/Å. Atoms tagged 0 stayed where the potentials put them, and those tagged 2 moved as one body. A threshold shift is the vacuum step of a blank, which is the same stack with a layer of HfO₂, less this stack's. The learned potential is poor for open 4f shells, so it melted Y in place of Gd, and only the DFT relaxation tells the two apart. There Gd is trivalent, with its 4f electrons held in the core, so their levels are left out of the gap. Our DFT code has no PAW file of Eu, Gd or Yb with 4f in the core, so VASP calculated these cells. The undoped ones are our DFT code's.", "check_against_measurements": "This method missed its check: for six elements, differences between mean shifts were 0.32 V off, where 0.25 was allowed and predicting no change gives 0.44. That supports a large change's direction, and not its size. The other quantities are unchecked. Measured with Gd alone, in other stacks: about −0.35 V from a cap of unknown dose, though +0.11 V without the gate's silicon overlayer (Caraveo-Frescas et al., Applied Physics Letters, 2012).", "limits": "There is no silicon channel, gate metal or fixed charge, and the layer was put at the interface by hand. The potentials have no explicit long-range electrostatics. PET-MAD's energies favour large dipoles more than r²SCAN's do, so it probably exaggerates differences between layers. The slab's free faces can set its gap. The melt's height is fixed by an assumed volume for each oxide, which the added thickness mostly repeats.", "note": "This is one small glass. Its step scatters from glass to glass by 0.6 to 1.2 V, depending on the layer, so only the mean of many is a prediction. A state's shares are of its weight inside VASP's PAW spheres, and another division would give other shares.", "zero_of_the_shifts": "The blank only adds HfO₂ to HfO₂, which should shift nothing, yet its vacuum step lies 0.26 ± 0.05 V from that of the stack with no layer, for an unknown cause. So the zero of these shifts is unsure by about that much, and those from the blank were mostly more negative than the measured ones. This layer's mean shift is negative from the blank and positive from the stack with no layer, so the calculation doesn't show which way it moves a threshold.", "threshold_shift_of_all_cells_V": {"mean": -0.2, "standard_error": 0.069, "cells": 125, "mean_from_the_stack_with_no_layer": 0.067}, "r2SCAN": {"vacuum_step_hafnia_less_silica_eV": -2.618, "slab_gap_eV": 3.456, "highest_filled_state_shares": {"Si": 0.0, "O": 0.96, "Hf": 0.02, "Ta": 0.0, "Gd": 0.01}, "lowest_empty_state_shares": {"Si": 0.0, "O": 0.14, "Hf": 0.19, "Ta": 0.67, "Gd": 0.0}, "threshold_shift_V": 0.313, "largest_force_left_eV_per_angstrom": 0.103, "dopants": {"Gd": {"effective_coordination_number": 5.53, "oxygen_bond_angstrom": 2.309, "share_of_its_oxygens_on_Si": 0.23, "share_of_its_oxygens_on_Hf": 0.62}, "Ta": {"effective_coordination_number": 4.89, "oxygen_bond_angstrom": 1.929, "share_of_its_oxygens_on_Si": 0.42, "share_of_its_oxygens_on_Hf": 0.31}}, "Si_O_Si_bridges": 40, "oxygens_on_one_Si": 16, "O_O_bonds": 0}, "structure_from_the_learned_potentials": {"cell_angstrom": [10.5, 10.5, 30.0], "elements": "Si O Si Si Si O O Si O O Si O O O O O Si O Si O O O O Si O Si Si O O O O Si O O O Si Si Si O O O Si Si Si Si O Si O O O O O O Si O O Si O O O O O O O O O Si O O Si O O Hf Hf O O O O Hf O Hf O O O O O O O Hf O O O O Hf Hf O O O Hf Hf O O Hf Hf O O O Hf O O O O O O O Hf Hf O Hf O O O O O O O O Hf O Hf O Hf Hf O O Hf O Hf O Hf O Hf Hf O Ta O O O O O O Ta Ta O O Gd Gd O O Ta O O O O Ta O O O Ta O", "tags": "00010100000110000111010101100011010000111011011010101100001101001110101121222121112211121121222212212221221122112221221111221112121121122122111111111111111111111111111111", "positions_angstrom": [[4.517, 4.554, 6.389], [3.075, 4.313, 7.082], [4.161, 9.939, 6.406], [9.149, 6.963, 11.929], [8.043, 7.101, 6.471], [4.076, 0.735, 10.496], [4.951, 3.144, 5.732], [3.866, 0.668, 8.887], [1.1, 3.578, 8.749], [8.564, 9.489, 8.837], [5.426, 1.963, 6.749], [10.105, 9.907, 11.052], [1.992, 7.77, 18.996], [9.339, 2.092, 8.477], [1.422, 2.11, 6.641], [8.844, 5.83, 5.875], [1.598, 0.598, 7.222], [5.922, 6.366, 12.57], [4.147, 0.749, 12.125], [8.379, 7.91, 10.88], [9.036, 8.365, 6.533], [4.442, 7.797, 10.891], [6.899, 2.22, 7.315], [6.283, 3.307, 16.124], [2.257, 0.732, 8.701], [5.114, 6.334, 11.178], [8.641, 9.468, 10.453], [7.51, 6.721, 7.969], [4.508, 1.939, 8.103], [8.569, 0.456, 6.58], [3.959, 5.21, 11.383], [3.334, 8.384, 11.912], [5.689, 4.797, 7.496], [2.909, 4.53, 13.751], [2.621, 10.382, 6.186], [6.006, 6.187, 8.268], [9.541, 4.578, 6.59], [8.461, 1.982, 7.096], [6.969, 8.676, 13.196], [5.934, 5.968, 9.853], [2.004, 8.939, 11.181], [9.264, 9.726, 7.37], [2.759, 5.48, 12.442], [3.683, 4.665, 18.567], [1.624, 3.633, 7.196], [3.963, 9.698, 12.659], [0.633, 9.132, 12.028], [5.227, 0.574, 5.934], [9.461, 5.571, 11.209], [0.638, 4.596, 6.331], [1.408, 4.987, 11.719], [5.017, 7.252, 7.547], [8.772, 5.254, 18.823], [6.9, 7.122, 13.64], [9.304, 4.631, 8.224], [4.519, 5.859, 5.398], [5.155, 7.275, 5.92], [0.322, 10.137, 7.415], [6.261, 10.49, 14.894], [7.552, 10.396, 11.168], [6.736, 7.377, 5.537], [5.06, 4.959, 19.443], [4.384, 8.617, 5.499], [4.37, 9.854, 8.045], [0.018, 7.676, 12.384], [10.016, 3.249, 10.7], [10.41, 4.397, 11.766], [8.979, 3.137, 6.074], [6.615, 6.871, 15.183], [10.008, 3.449, 9.109], [0.991, 9.754, 13.493], [2.877, 7.08, 12.812], [3.674, 2.91, 23.082], [1.828, 6.504, 20.573], [8.918, 1.499, 22.597], [3.677, 1.537, 24.556], [1.927, 4.027, 22.78], [3.409, 10.433, 20.841], [0.176, 2.913, 23.077], [6.946, 9.691, 17.286], [5.138, 0.957, 20.565], [1.98, 2.904, 15.86], [5.423, 1.499, 22.596], [3.672, 6.797, 24.527], [1.337, 2.461, 18.614], [0.205, 7.935, 20.874], [9.472, 9.338, 15.447], [1.93, 9.284, 22.768], [5.645, 6.827, 20.354], [4.272, 0.777, 18.432], [7.175, 4.358, 24.601], [0.087, 5.393, 20.612], [3.672, 4.355, 24.602], [0.178, 8.167, 23.048], [5.423, 5.505, 24.166], [8.923, 4.024, 22.785], [1.682, 7.511, 15.343], [3.681, 9.593, 24.586], [8.928, 0.243, 24.174], [0.159, 9.26, 19.182], [5.423, 4.025, 22.79], [0.177, 4.358, 24.595], [7.178, 8.164, 23.052], [5.216, 10.459, 16.574], [0.174, 6.797, 24.52], [5.42, 6.752, 22.574], [3.706, 2.445, 20.896], [8.9, 6.588, 20.435], [5.432, 9.282, 22.771], [1.927, 6.757, 22.57], [0.622, 8.536, 17.274], [3.443, 5.927, 17.511], [7.172, 1.539, 24.558], [0.179, 9.595, 24.586], [0.177, 1.538, 24.547], [8.93, 1.342, 20.409], [3.679, 8.165, 23.05], [7.172, 6.798, 24.529], [7.133, 4.061, 19.328], [2.434, 4.829, 19.647], [7.184, 5.456, 20.773], [8.875, 2.822, 19.036], [8.919, 6.754, 22.571], [7.182, 9.594, 24.592], [6.967, 2.696, 20.816], [6.538, 7.203, 18.615], [3.7, 7.504, 20.783], [1.926, 5.505, 24.159], [9.304, 5.296, 15.838], [7.172, 2.911, 23.083], [0.221, 2.753, 20.908], [7.372, 9.188, 19.135], [8.925, 5.505, 24.161], [0.184, 0.191, 20.704], [7.322, 7.976, 20.972], [5.43, 0.243, 24.175], [1.931, 1.501, 22.595], [0.066, 4.041, 19.099], [8.927, 9.282, 22.769], [1.93, 0.243, 24.172], [7.176, 0.279, 20.448], [1.876, 1.411, 20.482], [3.526, 9.24, 19.085], [5.391, 9.242, 19.747], [0.778, 9.309, 15.374], [0.726, 5.555, 17.677], [3.179, 1.752, 13.008], [1.878, 0.046, 18.761], [10.112, 3.841, 13.255], [4.896, 3.59, 15.328], [8.455, 0.926, 13.78], [9.193, 3.748, 14.924], [1.814, 6.912, 17.127], [3.902, 8.997, 17.139], [5.623, 1.256, 12.539], [8.284, 0.611, 16.0], [7.772, 6.482, 16.903], [6.69, 4.404, 17.269], [3.687, 3.23, 17.865], [3.329, 2.878, 14.585], [6.434, 1.845, 16.81], [7.34, 3.463, 14.869], [8.379, 6.537, 13.283], [9.049, 7.928, 18.89], [2.549, 1.603, 17.313], [9.09, 10.495, 18.754], [9.626, 2.405, 16.068], [3.821, 1.25, 15.787], [7.025, 0.07, 13.055], [1.398, 0.361, 16.223]]}, "structure_after_r2SCAN": {"cell_angstrom": [10.5, 10.5, 30.0], "elements": "Si O Si Si Si O O Si O O Si O O O O O Si O Si O O O O Si O Si Si O O O O Si O O O Si Si Si O O O Si Si Si Si O Si O O O O O O Si O O Si O O O O O O O O O Si O O Si O O Hf Hf O O O O Hf O Hf O O O O O O O Hf O O O O Hf Hf O O O Hf Hf O O Hf Hf O O O Hf O O O O O O O Hf Hf O Hf O O O O O O O O Hf O Hf O Hf Hf O O Hf O Hf O Hf O Hf Hf O Ta O O O O O O Ta Ta O O Gd Gd O O Ta O O O O Ta O O O Ta O", "tags": "00010100000110000111010101100011010000111011011010101100001101001110101121222121112211121121222212212221221122112221221111221112121121122122111111111111111111111111111111", "positions_angstrom": [[4.517, 4.554, 6.389], [3.075, 4.313, 7.082], [4.161, 9.939, 6.406], [9.003, 7.094, 11.951], [8.043, 7.101, 6.471], [4.06, 0.752, 10.486], [4.951, 3.144, 5.732], [3.866, 0.668, 8.887], [1.1, 3.578, 8.749], [8.564, 9.489, 8.837], [5.426, 1.963, 6.749], [9.996, 10.018, 11.025], [1.724, 7.893, 18.874], [9.339, 2.092, 8.477], [1.422, 2.11, 6.641], [8.844, 5.83, 5.875], [1.598, 0.598, 7.222], [5.842, 6.473, 12.52], [4.026, 0.858, 12.099], [8.213, 8.05, 10.928], [9.036, 8.365, 6.533], [4.372, 7.924, 10.874], [6.899, 2.22, 7.315], [6.047, 3.427, 16.054], [2.257, 0.732, 8.701], [5.017, 6.441, 11.138], [8.53, 9.58, 10.443], [7.51, 6.721, 7.969], [4.508, 1.939, 8.103], [8.569, 0.456, 6.58], [3.818, 5.357, 11.336], [3.252, 8.515, 11.88], [5.689, 4.797, 7.496], [2.706, 4.671, 13.663], [2.621, 10.382, 6.186], [6.006, 6.187, 8.268], [9.541, 4.578, 6.59], [8.461, 1.982, 7.096], [6.693, 8.894, 13.128], [5.864, 6.023, 9.852], [1.932, 9.076, 11.128], [9.264, 9.726, 7.37], [2.594, 5.637, 12.362], [3.42, 4.775, 18.454], [1.624, 3.633, 7.196], [3.845, 9.821, 12.672], [0.542, 9.222, 11.946], [5.227, 0.574, 5.934], [9.186, 5.631, 11.328], [0.638, 4.596, 6.331], [1.224, 5.184, 11.641], [5.017, 7.252, 7.547], [8.495, 5.371, 18.71], [6.706, 7.346, 13.591], [9.304, 4.631, 8.224], [4.519, 5.859, 5.398], [5.155, 7.275, 5.92], [0.322, 10.137, 7.415], [6.093, 10.708, 14.861], [7.47, 10.571, 11.141], [6.736, 7.377, 5.537], [4.807, 5.033, 19.33], [4.384, 8.617, 5.499], [4.37, 9.854, 8.045], [-0.053, 7.746, 12.251], [9.949, 3.349, 10.704], [10.259, 4.514, 11.773], [8.979, 3.137, 6.074], [6.318, 7.106, 15.112], [10.008, 3.449, 9.109], [0.83, 9.849, 13.423], [2.757, 7.222, 12.772], [3.397, 3.011, 22.926], [1.555, 6.621, 20.429], [8.64, 1.6, 22.441], [3.399, 1.638, 24.401], [1.65, 4.129, 22.624], [3.105, 10.549, 20.709], [-0.102, 3.014, 22.922], [6.66, 9.81, 17.224], [4.852, 1.045, 20.436], [1.729, 3.025, 15.716], [5.146, 1.6, 22.44], [3.395, 6.898, 24.372], [1.07, 2.58, 18.505], [-0.069, 8.045, 20.735], [9.19, 9.434, 15.331], [1.652, 9.385, 22.612], [5.36, 6.844, 20.246], [3.927, 0.926, 18.294], [6.898, 4.459, 24.445], [-0.177, 5.519, 20.453], [3.394, 4.456, 24.447], [-0.1, 8.269, 22.893], [5.146, 5.607, 24.01], [8.646, 4.126, 22.63], [1.393, 7.598, 15.243], [3.403, 9.695, 24.431], [8.65, 0.344, 24.018], [-0.132, 9.376, 19.06], [5.145, 4.126, 22.634], [-0.1, 4.459, 24.439], [6.9, 8.265, 22.897], [4.977, 10.619, 16.473], [-0.103, 6.898, 24.364], [5.143, 6.854, 22.418], [3.413, 2.543, 20.766], [8.628, 6.689, 20.304], [5.155, 9.383, 22.615], [1.65, 6.858, 22.414], [0.335, 8.636, 17.172], [3.199, 6.056, 17.421], [6.895, 1.641, 24.402], [-0.098, 9.696, 24.431], [-0.101, 1.64, 24.392], [8.658, 1.462, 20.28], [3.402, 8.266, 22.894], [6.895, 6.899, 24.373], [6.886, 4.162, 19.185], [2.2, 4.953, 19.559], [6.925, 5.545, 20.639], [8.603, 2.936, 18.91], [8.642, 6.855, 22.415], [6.904, 9.696, 24.436], [6.738, 2.819, 20.694], [6.169, 7.375, 18.538], [3.446, 7.619, 20.635], [1.649, 5.607, 24.003], [9.034, 5.435, 15.756], [6.895, 3.012, 22.928], [-0.061, 2.866, 20.772], [7.062, 9.323, 19.068], [8.647, 5.606, 24.005], [-0.106, 0.306, 20.567], [7.011, 8.068, 20.839], [5.152, 0.344, 24.019], [1.653, 1.602, 22.439], [-0.217, 4.137, 18.97], [8.65, 9.384, 22.613], [1.653, 0.344, 24.016], [6.934, 0.399, 20.376], [1.601, 1.507, 20.345], [3.243, 9.374, 18.939], [5.098, 9.542, 19.616], [0.503, 9.409, 15.275], [0.473, 5.633, 17.59], [2.99, 1.865, 12.884], [1.579, 0.139, 18.652], [10.025, 3.948, 13.271], [4.695, 3.684, 15.203], [8.328, 1.119, 13.808], [9.026, 3.841, 14.91], [1.553, 7.006, 17.026], [3.647, 9.148, 17.018], [5.474, 1.447, 12.534], [8.103, 0.762, 16.056], [7.504, 6.693, 16.811], [6.411, 4.574, 17.167], [3.408, 3.364, 17.718], [3.111, 3.001, 14.455], [6.153, 2.0, 16.837], [7.17, 3.497, 14.857], [8.254, 6.871, 13.366], [8.736, 8.057, 18.792], [2.265, 1.73, 17.177], [8.806, 10.62, 18.622], [9.46, 2.602, 16.174], [3.566, 1.364, 15.67], [6.902, 0.28, 13.02], [1.099, 0.487, 16.119]]}, "run_times": ["melt and quench of 2 cells with the learned potential PET-MAD, 64 runs (170 atoms): 2,797 to 6,468 s each on 4 vCPUs (AMD EPYC, Intel Xeon).", "r²SCAN relaxation in VASP, 127 runs (170 atoms): 1,144 to 11,300 s each on 16 vCPUs (AMD EPYC, Intel Xeon).", "HSE06 single point in VASP, 4 runs (170 atoms): 1,618 to 2,633 s each on 16 vCPUs (AMD EPYC)."]}